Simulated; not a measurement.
{"formula": "Gd3Mg3CuGa2", "space_group": "P-62m", "property": "magnetic ground state among collinear orders", "method": {"name": "r²SCAN", "program": "dft", "known_error": "On compounds whose moments are Gd's in our tests, it told rightly whether a magnet has a net moment or is an antiferromagnet in 74 of 88, and gave a net moment to 14 of the 68 antiferromagnets. Its competing phases and elements may have used any of our builds. Put on one zero, their energies agreed within 0.13 meV per atom in nine of ten, but about one magnetic run in fifty ended in another state."}, "notes": ["The moments are spins alone, and a site's is that within a sphere whose radius is about 0.4 of its atom's shortest bond.", "r²SCAN can choose the wrong magnetic order in a metal."], "caution": "Some of these results are doubtful; see the notes after them.", "values": {"magnetic_order": "antiferromagnetic", "kind_of_order_is_decided_in_this_method": true, "net_moment_μB_per_formula_unit": 0.0, "site_moments_μB": {"Gd": [7.19, -7.19]}, "list_of_orders": [{"order": "the ground state's order (spins opposed in 1/3 of the Gd–Gd pairs at 3.82 Å, all at 4.37 Å and 2/3 at 5.25 Å)", "energy_meV_per_magnetic_atom": -30}, {"order": "spins opposed in 2/3 of the Gd–Gd pairs at 3.82 Å, all at 4.37 Å and 2/3 at 5.25 Å", "energy_meV_per_magnetic_atom": -25}, {"order": "spins opposed in 2/3 of the Gd–Gd pairs at 3.82 Å, all at 4.37 Å and none at 5.25 Å", "energy_meV_per_magnetic_atom": -24}, {"order": "spins opposed in 2/3 of the Gd–Gd pairs at 3.82 Å, none at 4.37 Å and 2/3 at 5.25 Å", "energy_meV_per_magnetic_atom": -21}, {"order": "parallel spins", "energy_meV_per_magnetic_atom": 0}]}, "structure": {"cell": {"a": 7.319, "c": 4.372}, "sites": [["Gd", "3f", 0.4144, 0, 0], ["Mg", "3g", 0.7602, 0, 0.5], ["Cu", "1a", 0, 0, 0], ["Ga", "2d", "1/3", "2/3", 0.5]], "relaxed_in": "r²SCAN", "starting_structure": "a calculated one from the Open Quantum Materials Database"}, "ground_state": {"method": "r²SCAN", "program": "dft", "energy_above_hull_meV_per_atom": 0}, "notes_on_the_results": {"notes": ["By their coarse meshes of k-points, the list's energies can be several meV off.", "Spins are opposed in 1/3 of the Gd–Gd pairs at 3.82 Å and in all at 4.37 Å.", "This is the lowest state found from nine collinear starts. The list's distances and energies, per Gd, are from rougher runs with fewer k-points, on the structure relaxed from parallel spins. With the full k-points, and relaxed only where that promised a gain, this state lies 28 meV per Gd below parallel spins. Relaxing this order promised next to no gain, so its structure is the one to which the parallel start relaxed. The list leaves out further states, from −20 up."]}}